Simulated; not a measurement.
{"formula": "DyAl3Cl12", "space_group": "P3_112", "property": "orbital make-up of the electronic states", "method": {"name": "r²SCAN+rVV10, with Löwdin's projections of the states", "program": "our DFT code", "known_error": "In our tests on 61 crystals, our DFT code and VASP agreed within 0.05 eV on a centre and 1 point on a share nine times in ten, but another choice of orbitals often changes a share by 10 to 60% of itself, and typically moves a centre by 0.1 eV, or by 0.3 for an early metal's d and 0.7 for a metal's p."}, "notes": ["Our DFT code projects the states on free atoms' orbitals, made orthogonal by Löwdin's method, and our own script averages over energy, so counts and shares are approximate.", "A shell's centre is the mean energy of the middle 80% of its filled states, over all its element's atoms, and its marks are the means around their 10% and 90% points. Its count includes its share of the bonds, so a formally empty shell has one too.", "Energies are from the valence-band top, and states are counted down to −17 eV. A shell may have gaps between its marks, so its centre is a mean and needn't be a level. Weight in a distant band can pull a mark far out, and the centre too.", "The shares of the highest filled and the lowest empty state are means over any states that are degenerate with them. Those within 0.3 eV can differ, since a flatter band nearby can outweigh that state.", "The rest of the states lies in shells that aren't named, such as most elements' outer s, or in no orbital, as between the atoms. Most metals' empty p shells aren't projected on, so their neighbours' counts and shares take in part of that weight.", "The d shell of Dy is wide enough to take in part of the neighbours' states, so its weight in the filled states can be too high.", "The remaining notes are on the crystal's structure and ground state.", "Dy is calculated as trivalent, with its 4f electrons held in the core, so their moment and levels are left out. Its PAW file is pslibrary's, regenerated with an added f projector that was set by agreement with VASP.", "The gap in r²SCAN+rVV10 is usually too narrow, but the 4f levels that are left out, above all Pr's and Tb's, can really lie inside a wide gap, and make the real one narrower still."], "values": {"filled_shells": {"Dy 5d": {"electrons_per_atom": 1.6, "centre_eV": null, "lower_mark_eV": null, "upper_mark_eV": -1.5}, "Al 3p": {"electrons_per_atom": 1.4, "centre_eV": null, "lower_mark_eV": null, "upper_mark_eV": -1.6}, "Cl 3p": {"electrons_per_atom": 5.4, "centre_eV": -1.83, "lower_mark_eV": -3.8, "upper_mark_eV": -0.3}}, "shares_within_0.3_eV_of_the_valence_band_top_percent": {"Cl 3p": 98, "Al 3p": 1, "the rest": 1}, "shares_within_0.3_eV_of_the_conduction_band_bottom_percent": {"Dy 5d": 84, "Cl 3p": 9, "Al 3p": 1, "the rest": 6}, "shares_of_the_highest_filled_state_percent": {"Cl 3p": 99, "Al 3p": 1, "the rest": 1}, "shares_of_the_lowest_empty_state_percent": {"Dy 5d": 84, "Cl 3p": 8, "Al 3p": 1, "the rest": 7}}, "structure": {"cell": {"a": 10.331, "c": 15.305}, "sites": [["Dy", "3a", 0.1689, 0.8311, "1/3"], ["Al", "3b", 0.9286, 0.0714, "5/6"], ["Al", "6c", 0.0305, 0.4434, 0.2653], ["Cl", "6c", 0.0092, 0.1754, 0.5147], ["Cl", "6c", 0.0208, 0.4775, 0.6087], ["Cl", "6c", 0.1589, 0.3401, 0.2846], ["Cl", "6c", 0.1616, 0.5028, 0.8041], ["Cl", "6c", 0.2796, 0.1297, 0.3849], ["Cl", "6c", 0.5007, 0.1808, 0.8753]], "relaxed_in": "r²SCAN+rVV10", "starting_structure": "a measured one from the Crystallography Open Database"}, "ground_state": {"method": "r²SCAN+rVV10", "program": "our DFT code", "energy_above_hull_meV_per_atom": 39, "magnetic_order_without_4f_moments": "none"}, "notes_on_the_results": {"notes": ["Part of Dy 5d lies far down, among the s bands, which pull its lower mark down to −14.4 eV, and can pull its centre too, which comes out at −4.21 eV, so neither is given as a value.", "Part of Al 3p lies far down, among the s bands, which pull its lower mark down to −14.6 eV, and can pull its centre too, which comes out at −7.46 eV, so neither is given as a value.", "The remaining notes are on the crystal's structure and ground state.", "Its volume ends 5% smaller than in the measured structure from which it began. The calculation leaves out thermal and zero-point expansion."]}, "run_times": {"this_property": ["Our DFT code, r²SCAN+rVV10 single point with density of states (48 atoms, 3×3×3 k-mesh, 196-point k-mesh for the density of states): 4.6 min on 16 vCPUs (AMD EPYC)."]}}